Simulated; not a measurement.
{"formula": "Mn4Si5O15", "space_group": "P-1", "property": "effective masses", "method": {"name": "r²SCAN+U without spin–orbit coupling or phonons, as the bare bands' conductivity masses, averaged over each edge's carriers at 300 K", "program": "The DFT code and BoltzTraP2 26.3.1"}, "notes": ["A carrier's mass is the harmonic mean over directions.", "The distance to the next band is the least at one k-point, among the states within 0.1 eV of the edge.", "The moments are held in their order, which a real crystal may have lost at 300 K. Another order, even of nearly the same energy, can halve or double a heavy mass.", "Values are capped at 50 mₑ. A heavier mass is only rough, and the interpolation's noise can make it far too light.", "These masses can depend strongly on the U, and with the same U two codes differed by a quarter in one of our tests. Real carriers in such a crystal may hop as small polarons, which are left out.", "The remaining notes are on the crystal's structure and ground state.", "In our tests on oxides, the gap in r²SCAN with a U missed measured ones by 0.5 eV on average, and was about as often too wide as too narrow.", "r²SCAN+U can choose the wrong magnetic order, or give one to a crystal that really has none."], "caution": "Some of these results are doubtful; see the notes after them.", "values": {"electron_mass_mₑ": 3.3, "electron_masses_by_direction_mₑ": {"along a": 1.1, "at 4° from b": "over 50", "normal to the ab plane": "over 50"}, "electron_density_of_states_mass_mₑ": 6.6, "effective_density_of_conduction_states_at_300_K_per_cm3": 4.3e+20, "distance_to_the_next_conduction_band_of_its_spin_eV": 0.0, "hole_mass_mₑ": 16, "hole_masses_by_direction_mₑ": {"at 16° from b": 9.5, "at 13° from a": 13, "normal to the ab plane": "over 50"}, "hole_density_of_states_mass_mₑ": 9.9, "effective_density_of_valence_states_at_300_K_per_cm3": 7.9e+20, "distance_to_the_next_valence_band_of_its_spin_eV": 0.0}, "structure": {"cell": {"a": 6.566, "b": 7.386, "c": 12.002, "alpha": 106.08, "beta": 94.97, "gamma": 93.71}, "sites": [["Mn", "2i", 0.0365, 0.1076, 0.1656], ["Mn", "2i", 0.1212, 0.3249, 0.4495], ["Mn", "2i", 0.1869, 0.4948, 0.7341], ["Mn", "2i", 0.2485, 0.7398, 0.0317], ["Si", "2i", 0.1652, 0.0622, 0.6492], ["Si", "2i", 0.2255, 0.2727, 0.9161], ["Si", "2i", 0.2956, 0.5408, 0.2549], ["Si", "2i", 0.381, 0.7274, 0.5177], ["Si", "2i", 0.4873, 0.2005, 0.1219], ["O", "2i", 0.0269, 0.0847, 0.343], ["O", "2i", 0.0358, 0.1731, 0.9614], ["O", "2i", 0.0987, 0.4021, 0.2637], ["O", "2i", 0.1113, 0.242, 0.6047], ["O", "2i", 0.1807, 0.5941, 0.545], ["O", "2i", 0.2037, 0.4846, 0.9112], ["O", "2i", 0.2549, 0.6447, 0.1566], ["O", "2i", 0.2705, 0.8272, 0.8912], ["O", "2i", 0.2629, 0.1494, 0.7857], ["O", "2i", 0.3304, 0.943, 0.5754], ["O", "2i", 0.3335, 0.0356, 0.1346], ["O", "2i", 0.3722, 0.6923, 0.3782], ["O", "2i", 0.3997, 0.3108, 0.4296], ["O", "2i", 0.4321, 0.2582, 0.9993], ["O", "2i", 0.4881, 0.4025, 0.2249]], "relaxed_in": "r²SCAN+U (U = 1.7 eV on Mn)", "starting_structure": "a calculated one from the Materials Project"}, "ground_state": {"method": "r²SCAN+U", "program": "dft", "energy_above_hull_meV_per_atom": 67, "magnetic_order": "antiferromagnetic", "kind_of_order_is_decided_in_this_method": false}, "notes_on_the_results": {"notes": ["Electrons: 1.11 mₑ along a, 140 at 4° from b and 4700 normal to the ab plane, with a harmonic mean of 3.31. Their density-of-states mass, with all bands and valleys, is 6.64 mₑ. Two bands of one spin meet at the edge, to within 5 meV.", "Holes: 9.49 mₑ at 16° from b, 12.9 at 13° from a and over 8600 normal to the ab plane, with a harmonic mean of 16.4. Their density-of-states mass, with all bands and valleys, is 9.94 mₑ. At the edge's own wavevector, the next band of its spin lies 0.15 eV lower. Among the states within 0.1 eV of the edge, that vertical distance falls to zero.", "The gap of these bands, 1.11 eV, is well under HSE06's, 2.47, but HSE06 can overstate the gaps of such compounds, so either may be the nearer.", "The magnetic cell is twice as large as the crystal's primitive cell. That folds the bands, so the next band can be the same one, brought from another wavevector.", "The remaining notes are on the crystal's structure and ground state.", "The magnetic order is undecided, since the lowest states are too close to rank with confidence."], "on_the_method": {"known_error": "We have no test on magnets or on bands as narrow as its electrons' and holes', whose masses depend strongly on the functional and the U, and whose real carriers often hop as small polarons."}}, "run_times": {"this_property": ["r²SCAN+U single point with band energies, 11 runs (96 atoms, 42 k-points, spin-polarised): from 4.2 min (bands at 131 k-points) to 10 min (bands at 124 k-points) on 16 vCPUs, summing to 78 min.", "BoltzTraP2, band interpolation and Boltzmann transport (96 atoms, 20 bands, 507 irreducible k-points): 5 s on 4 vCPUs (AMD EPYC).", "Together these used 21 vCPU-hours."]}}